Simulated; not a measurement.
{"formula": "RbLaW2O8", "space_group": "C2/m", "property": "point defect", "of": {"defect": "Ba on Rb's site"}, "method": {"name": "r²SCAN supercell at one k-point, searched from several starting structures in PBEsol, relaxed in VASP, given its energies by single points in our DFT code, corrected for its size, and set against HSE06's band edges", "program": "VASP 6.6.1 for the supercells' structures, with our DFT code for their energies, our DFT code for the band edges and the permittivity, and pydefect 0.10.1 for the correction", "known_error": "Twenty donors' levels were 0.15 eV from measured ones on average, but the seven deeper than 0.1 eV were 0.4 off and the worst 1.4; formation energies were 0.5 eV off for Schottky and Frenkel pairs, nearly all in halides, and a like calculation of neutral oxygen vacancies was 0.8 eV off. All those tests but the oxygen vacancies' had VASP's energies for the supercells, and not our DFT code's. The cells weren't relaxed again in our DFT code, which would usually change the energies only slightly. A capture's relaxation and emission peak are more sensitive to that."}, "notes": ["Charges from +1 to −1 were calculated, in a supercell of 96 atoms whose images lie 10.9 Å apart. There, at one mean-value k-point, away from Γ, VASP relaxed ten defect structures with PBEsol, and then, with r²SCAN, the best at each charge that the defect held. A relaxation stops, often at its first step in the second functional, once it is predicted to gain under 4 meV more in the first or 8 meV in the second, and that gain is counted. One that runs out of steps may have up to 50 meV left. The size correction (after Kumagai and Oba) uses a static permittivity of 12.3 to 14.2 by axis.", "Only the nearest neighbours are listed, so longer bonds may be left out. In such a compound of W, HSE06's gap may be too wide as well as too narrow, and the levels' depths err with it. The edges' error also passes into the formation energies of charged states, and of those with a shallow or localised carrier.", "The remaining notes are on the crystal's structure and ground state.", "In a wide-gap oxide of Ti, V, Nb, Ta, Mo or W, the gap in r²SCAN is typically 0 to 15% below the measured edge of absorption, by our tests."], "caution": "Some of these results are doubtful; see the notes after them.", "structure": {"cell": {"a": 10.39, "b": 10.941, "c": 7.682, "beta": 126.03}, "sites": [["Rb", "4i", 0.1853, 0, 0.5322], ["La", "4g", 0, 0.1973, 0], ["W", "4h", 0, 0.3369, 0.5], ["W", "4i", 0.3024, 0, 0.0672], ["O", "4i", 0.0836, 0, 0.9084], ["O", "4i", 0.4859, 0, 0.6547], ["O", "8j", 0.0438, 0.2389, 0.3571], ["O", "8j", 0.1667, 0.3745, 0.0519], ["O", "8j", 0.2154, 0.3743, 0.7307]], "relaxed_in": "r²SCAN", "starting_structure": "a measured one from the Crystallography Open Database"}, "values": {"host_band_gap_eV": 5.2, "stable_charges": [1, 0], "further_charges_may_be_stable": true, "transition_levels": [{"charges": "+1/0", "above_valence_band_eV": 4.21, "below_conduction_band_eV": 0.99, "kind": "electron localised at the defect"}], "formation_energy_with_fermi_level_at_valence_band_top_eV": {"+1": -3.55, "0": 0.66}, "formation_energy_with_fermi_level_in_mid_gap_eV": -0.95, "growth_for_these_energies": {"favours_the_defect": "most", "chemical_potentials_from_elements_at_0_K_eV": {"Ba": -3.92, "Rb": -1.77}, "in_equilibrium_with": ["elemental W", "solid La₂W₂O₉ (structure by analogy)", "solid BaWO₄ from the Materials Project", "solid La₂WO₆ from the Materials Project"]}, "unpaired_electrons": {"+1": 0, "0": 1}, "capture_of_a_carrier": {"charge_before": 0, "captures": "hole", "zero_phonon_line_eV": 4.21, "relaxation_energy_eV": 1.01, "mean_phonon_energy_meV": 76, "huang_rhys_factor": 13.3, "classical_barrier_to_nonradiative_capture_eV": 2.54, "emission_peak_if_radiative_eV": 3.2, "emission_width_at_300_K_eV": 0.69}}, "ground_state": {"method": "r²SCAN", "program": "our DFT code", "energy_above_hull_meV_per_atom": 0, "magnetic_order": "none"}, "notes_on_the_results": {"notes": ["Aligned by the mean electrostatic potential, HSE06's valence-band top lies 0.72 eV below r²SCAN's, and its conduction-band bottom 0.46 eV above r²SCAN's, whose gap is 4.01 eV with the supercell's settings. These values leave out spin–orbit coupling, which narrows the ground state's gap by 0.08 eV. Unless it is said below, a deep level stays put while those edges move, so its depth changes by that edge's shift.", "The formation energies and levels are from single points in our DFT code with r²SCAN, at the same k-point, on the structures that VASP relaxed: the perfect cell's and the defect's at a charge of +1, and also as the trapped electron distorts it. The elements' energies are our DFT code's too, as the chemical potentials are. The structures, the spins, the orbitals that decide which states count and the relaxation that follows a capture are VASP's. So are r²SCAN's own gap and band edges above, and the energy by which the perfect crystal traps a carrier, which therefore compares only roughly with the energies here.", "At the level (+1/0) the electron is localised on a single W (one with 6 O neighbours). Its energy is taken from the orbital that it fills, in the distorted cell with that orbital empty, since r²SCAN would spread it out, and moves with the conduction-band bottom from r²SCAN to HSE06. It isn't known whether the defect can turn negative, since no starting structure put a second electron into the first one's distortion.", "At a charge of +1, it has 8 O at 2.56 to 2.91 Å, where Rb had 8 O at 2.68 to 3.08 Å. At a charge of 0 the defect has the localised electron. 68% of its orbital is on one W, with 10% on one O nearby. The W's 6 bonds to O, of 1.77 to 2.21 Å, change by between −0.02 and +0.11 Å.", "At a charge of 0 the defect can capture a hole from the valence-band top, which frees 4.21 eV. The atoms then move, by 2.9 amu^½ Å in mass-weighted distance, and give 1.01 eV to phonons, so the emission peaks at 3.20 eV. Of that relaxation, 0.30 eV is the correction for the cell's size, mostly for the ions' polarisation beyond it. The motion and its forces are only those within the cell. By the forces that set off that motion, the phonons' mean energy is 76 meV, and so the Huang–Rhys factor is 13. That makes the band 0.65 eV wide at half its height in the cold, and 0.69 eV at 300 K. The two states' parabolas cross 2.5 eV up, which is the classical barrier to capture without light. Any error in HSE06's gap passes into these energies. Stiff modes rule the phonons' mean energy, so the Huang–Rhys factor is a lower bound. The hole is taken from its band's edge, though by this method it first traps itself in this crystal, by 0.74 eV, which would lower the zero-phonon line by as much. In our tests in GaN, this method's emission peaks were 0.15 to 0.9 eV too low.", "At a charge of −1 the extra electrons spread widely from each of the search's usual starting structures that settled in PBEsol, whose conduction band lies too low. So four distorted starting structures were relaxed again at a k-point where that band lies 0.06 eV higher. None gave a settled structure with those electrons localised in the gap. A DX centre isn't ruled out.", "By this method an electron also traps itself in the perfect crystal, by 0.73 eV, so no more than the rest of its depth binds it to the defect.", "O₂ is taken as no richer than at 1000 K and 1 bar, and all else is at 0 K. With the Fermi level less than 3.55 eV above the valence-band top its energy is below zero, so it would form until it had pushed the Fermi level back.", "Another form of this crystal is 2 meV per atom lower, so this one may be unstable to a distortion that this supercell can't hold."]}, "run_times": {"this_property": ["Our DFT code, r²SCAN single point (24 atoms, 3×3×3 k-mesh): 12 s on 4 vCPUs (Intel Xeon 6975P-C).", "Our DFT code, HSE06 single point with band energies (24 atoms, 16 k-points, bands at 4 k-points): 57 s on 16 vCPUs (AMD EPYC).", "Our DFT code, r²SCAN single point with band energies (24 atoms, 60 k-points, bands at 4 k-points): 9 s on 16 vCPUs (Intel Xeon).", "Our DFT code, r²SCAN DFPT Γ-point phonons, permittivity and Born charges with their ground state (24 atoms, 3×3×3 k-mesh, further k-points of its own for the field's response): 6 s on one H100 GPU.", "pydefect, finite-size charge corrections, 18 runs: 2 to 6 s each on 4 vCPUs, summing to 50 s.", "Our DFT code, r²SCAN single point, 3 runs (96 atoms, 1 k-point): from 69 s to 1.9 min (charged cell) on 4 vCPUs (Intel Xeon), summing to 4.8 min.", "Our DFT code, r²SCAN single point with band energies (24 atoms, 60 k-points, bands at 14 k-points): 27 s on 4 vCPUs (Intel Xeon).", "Its runs, timed or not, include those on the perfect crystal, and any on an element, but not those behind its hull of competing phases."]}}